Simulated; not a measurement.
{"formula": "MgHf2Zn3", "space_group": "P4/mmm", "property": "relaxed structure and formation energy", "method": {"name": "r²SCAN", "program": "dft", "known_error": "On alloys and other crystals with few anions or none in our tests, it missed measured formation enthalpies by 0.05 eV per atom and volumes by 1.5% on average. Its competing phases and elements may have used any of our builds. Put on one zero, their energies agreed within 0.13 meV per atom in nine of ten, but about one magnetic run in fifty ended in another state."}, "notes": ["The values with spin–orbit coupling rest on a further run, with no atom moved. All the others leave it out.", "The hull is built from a list of measured and predicted phases of these elements, in the same method. Most of those were relaxed by a learned potential and then loosely by DFT, which in a few left the potential's cell as it was.", "In our tests the cohesive energies of 22 transition metals missed by 0.4 eV per atom on average, and a compound carries its elements' errors in proportion.", "The states at the Fermi level are averaged over about 0.1 eV.", "A label such as Zn1 counts that element's sites, in the structure's order.", "The formation energy is relative to hcp Mg, hcp Hf and hcp Zn.", "Our list of phases has no other structure of this formula, so none was compared."], "caution": "Some of these results are doubtful; see the notes after them.", "values": {"formation_energy_eV_per_atom": -0.169, "energy_above_hull_meV_per_atom": 57, "cohesive_energy_eV_per_atom": 3.31, "band_gap_eV": 0.0, "states_at_fermi_level_per_eV_per_atom": 0.65, "unenhanced_sommerfeld_coefficient_mJ_per_K2_per_mol_of_atoms": 1.54, "density_g_per_cm3": 9.14, "volume_Å3_per_atom": 17.48, "magnetic_order": "none", "list_of_orders": [{"order": "parallel spins", "energy_meV_per_magnetic_atom": -4.3}, {"order": "no moments", "energy_meV_per_magnetic_atom": 0}], "formation_energy_with_spin_orbit_eV_per_atom": -0.168, "band_gap_with_spin_orbit_eV": 0.0, "states_at_fermi_level_with_spin_orbit_per_eV_per_atom": 0.65, "dimensions_of_bonding": 3, "is_polar": false, "nearest_neighbours_Å": {"Mg–Zn": 2.82, "Hf–Zn": 2.88}, "neighbours": {"Mg": "8 Zn at 2.82 Å and 4 Mg at 3.06 Å [cuboctahedron]", "Hf": "8 Zn at 2.88 Å and 4 Hf at 3.06 Å [cuboctahedron]", "Zn1": "8 Hf at 2.88 Å and 4 Zn at 3.06 Å [cuboctahedron]", "Zn2": "4 Mg at 2.82 Å, 4 Hf at 2.88 Å and 4 Zn at 3.06 Å [cuboctahedron]"}, "shortest_distances_of_other_pairs_Å": {"Mg–Hf": 3.7}, "lowest_mixture_of_other_formulas": [{"formula": "Hf6Zn7", "space_group": "R-3m", "share_of_atoms": 0.433, "formation_energy_eV_per_atom": -0.256, "structure_is_from": "OQMD"}, {"formula": "HfZn2", "space_group": "Fd-3m", "share_of_atoms": 0.4, "formation_energy_eV_per_atom": -0.288, "structure_is_from": "the Materials Project"}, {"formula": "Mg", "share_of_atoms": 0.167}], "energy_above_that_mixture_meV_per_atom": 57}, "structure": {"cell": {"a": 3.06, "c": 11.201}, "sites": [["Mg", "1a", 0, 0, 0], ["Hf", "2g", 0, 0, 0.3301], ["Zn", "1d", 0.5, 0.5, 0.5], ["Zn", "2h", 0.5, 0.5, 0.161]], "relaxed_in": "r²SCAN", "before_relaxation": {"source": "a calculated one from the Alexandria database", "space_group": "P4/mmm", "cell": {"a": 3.067, "c": 11.44}, "sites": [["Mg", "1a", 0, 0, 0], ["Hf", "2g", 0, 0, 0.331], ["Zn", "1d", 0.5, 0.5, 0.5], ["Zn", "2h", 0.5, 0.5, 0.1622]]}}, "notes_on_the_results": {"notes": ["DFT reaches this structure both by itself and after a learned potential has taken the relaxation's first steps. No distortion of lower symmetry was looked for, except any that an order of spins or orbitals brings, so the crystal may be unstable against one.", "This is the lowest state found from eight collinear starts. The list's distances and energies, per Hf, are from rougher runs with fewer k-points, on the structure relaxed from parallel spins. With the two compared states relaxed and with the full k-points, the lowest of them loses its moments."]}, "run_times": {"relaxation_and_ground_state": ["The learned potential PET-MAD, first guess at the structure, which DFT may not use (6 atoms): 9 s on 4 vCPUs (Intel Xeon).", "r²SCAN single point, 14 runs: from 6 s (6 atoms, 288 k-points, spin-polarised, light settings) to 35 s (6 atoms, 768 k-points, spin-polarised) on 4 vCPUs (AMD EPYC), summing to 3.4 min.", "r²SCAN relaxation, 2 runs (6 atoms, 392 k-points, spin-polarised, 6 steps): 13 s each on 16 vCPUs (AMD EPYC).", "r²SCAN relaxation (6 atoms, 144 k-points, 4 steps): 12 s on 4 vCPUs (AMD EPYC).", "r²SCAN single point with band energies (6 atoms, 486 k-points, bands at 196 k-points): 15 s on 4 vCPUs (AMD EPYC).", "r²SCAN single point with density of states (6 atoms, 200 k-points, 1,600-point k-mesh for the density of states): 15 s on 4 vCPUs (AMD EPYC).", "r²SCAN+SOC single point with density of states (6 atoms, 200 k-points, 1,600-point k-mesh for the density of states): 16 s on 16 vCPUs (AMD EPYC).", "Together these used 28 vCPU-minutes."]}}